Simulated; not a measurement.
{"formula": "Ba2RuN2", "space_group": "I4/mmm", "property": "elastic stiffness", "method": {"name": "r²SCAN, from the stresses under strains of about 2% with the atoms relaxed, at 0 K", "program": "dft", "known_error": "In our tests of r²SCAN on semiconductors and insulators without moments, the bulk modulus was typically 6% from the measured one (167 crystals), and the shear modulus 4%, mostly too high (57). The strained cells have tetrahedra with Blöchl's correction."}, "notes": ["The constants are the independent ones, in Voigt's notation, with x along a and y in the plane of a and b.", "The first three moduli are a polycrystal's, as Hill's means of Reuss's and Voigt's bounds, and they give the sound speeds and the Debye temperature. The hydrostatic bulk modulus is a single crystal's, in the limit of zero pressure. The minimum conductivity is Cahill's estimate of what vibrations alone would carry in the same solid fully disordered, at high temperature, and isn't the crystal's.", "An elastically stable crystal can still have unstable vibrations."], "caution": "The crystal's structure or ground state is in some doubt; see the notes after the results.", "structure": {"cell": {"a": 4.165, "c": 13.085}, "sites": [["Ba", "4e", 0, 0, 0.3612], ["Ru", "2a", 0, 0, 0], ["N", "4e", 0, 0, 0.1382]], "relaxed_in": "r²SCAN", "starting_structure": "a calculated one from the Materials Project"}, "values": {"bulk_modulus_GPa": 61.2, "shear_modulus_GPa": 25.8, "young_modulus_GPa": 67.9, "poisson_ratio": 0.32, "elastically_stable": true, "elastic_constants_GPa": {"C11": 97.3, "C12": 41.9, "C13": 40.0, "C33": 114, "C44": 17.0, "C66": 41.0}, "density_g_per_cm3": 5.91, "hydrostatic_bulk_modulus_GPa": 61.1, "bulk_modulus_bounds_GPa": [61.1, 61.4], "shear_modulus_bounds_GPa": [24.2, 27.4], "universal_anisotropy_index": 0.67, "bulk_over_shear_modulus": 2.37, "young_moduli_along_x_y_z_GPa": [73.9, 73.9, 90.9], "linear_compressibilities_along_x_y_z_per_TPa": [5.84, 5.84, 4.68], "longitudinal_sound_speed_km_per_s": 4.02, "transverse_sound_speed_km_per_s": 2.09, "mean_sound_speed_km_per_s": 2.34, "debye_temperature_K": 246, "minimum_lattice_thermal_conductivity_W_per_m_K": 0.57}, "ground_state": {"method": "r²SCAN", "program": "dft", "energy_above_hull_meV_per_atom": 82, "magnetic_order": "none"}, "notes_on_the_results": {"notes": ["The remaining notes are on the crystal's structure and ground state.", "In r²SCAN, a gap as narrow as this crystal's is often half the real one, or less."]}, "run_times": {"this_property": ["r²SCAN relaxation in a fixed cell for the elastic constants, 4 runs (5 atoms, 16×16×16 k-mesh): from 16 s to 25 s (both of those: 4 steps) on 16 vCPUs (AMD EPYC), summing to 83 s."]}}